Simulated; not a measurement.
{"series": "Ions by the loss of Me from MMe2(NCO), in the gas", "what_changes": "the central atom, M", "about": "These values are gathered from the members' own records, and the series may have further members that aren't given here. A pair of members is compared in the methods that have both. The methods disagree on it if two put it in opposite orders, each by more than any stated margin, and it's otherwise too close to tell if one is within that margin. Signs are counted likewise. A percentage is null where the mean size is within the margin. Agreement between methods doesn't show that they're right.", "quantities": [{"quantity": "the threshold at 0 K of dissociative attachment, with the electron on what is lost, in eV", "methods_and_checks": ["A threshold is the least energy that an electron has to bring for the parts at rest, with no barrier or resonance calculated, and a negative one means that the step gives out energy. Single points in PySCF, in a triple-zeta basis with diffuse functions (quadruple zeta for CCSD(T)), on ωB97X-D3(BJ) structures, with a shared spin–orbit shift and, unless the value is vertical, zero-point energy. A member may never have been made. Each ion has the lowest form that any start reached. Other isomers weren't searched for, and may lie lower. Thresholds of attachment aren't checked against measurements."], "members": [{"member": "e⁻ + BMe2(NCO) → BMe(NCO) + CH3⁻", "ωB97M-V": 4.39, "PBE0-D3(BJ)": 4.32, "r²SCAN-D4": 4.14, "B2GP-PLYP-D3(BJ)": 4.35, "CCSD(T)": 4.32}, {"member": "e⁻ + AlMe2(NCO) → AlMe(NCO) + CH3⁻", "ωB97M-V": 3.63, "PBE0-D3(BJ)": 3.5, "r²SCAN-D4": 3.42, "B2GP-PLYP-D3(BJ)": 3.55, "CCSD(T)": 3.53}, {"member": "e⁻ + GaMe2(NCO) → GaMe(NCO) + CH3⁻", "ωB97M-V": 3.17, "PBE0-D3(BJ)": 3.19, "r²SCAN-D4": 3.08, "B2GP-PLYP-D3(BJ)": 3.23, "CCSD(T)": 3.21}, {"member": "e⁻ + InMe2(NCO) → InMe(NCO) + CH3⁻", "ωB97M-V": 2.67, "PBE0-D3(BJ)": 2.65, "r²SCAN-D4": 2.51, "B2GP-PLYP-D3(BJ)": 2.66, "CCSD(T)": 2.64}, {"member": "e⁻ + SiMe2(NCO) → SiMe(NCO) + CH3⁻", "ωB97M-V": 2.25, "PBE0-D3(BJ)": 2.63, "r²SCAN-D4": 2.65, "B2GP-PLYP-D3(BJ)": 2.47, "CCSD(T)": 2.32}, {"member": "e⁻ + PMe2(NCO) → PMe(NCO) + CH3⁻", "ωB97M-V": 3.02, "PBE0-D3(BJ)": 3.01, "r²SCAN-D4": 2.86, "B2GP-PLYP-D3(BJ)": 3.0, "CCSD(T)": 2.99}, {"member": "e⁻ + AsMe2(NCO) → AsMe(NCO) + CH3⁻", "ωB97M-V": 2.66, "PBE0-D3(BJ)": 2.72, "r²SCAN-D4": 2.6, "B2GP-PLYP-D3(BJ)": 2.7, "CCSD(T)": 2.67}, {"member": "e⁻ + SbMe2(NCO) → SbMe(NCO) + CH3⁻", "ωB97M-V": 2.48, "PBE0-D3(BJ)": 2.55, "r²SCAN-D4": 2.44, "B2GP-PLYP-D3(BJ)": 2.52, "CCSD(T)": 2.47}], "agreement": {"margin": 0.05, "all methods": {"on_each_member's_sign": {"agree": 8, "disagree": 0}, "on_each_pair's_order": {"agree": 24, "disagree": 2, "too_close_to_tell": 2}}, "PBE0-D3(BJ) against ωB97M-V": {"on_each_member's_sign": {"agree": 8, "disagree": 0}, "on_each_pair's_order": {"agree": 25, "disagree": 1, "too_close_to_tell": 2}, "mean_difference": 0.0375, "mean_absolute_difference_as_percent_of_the_mean_size": 3.1, "mean_absolute_difference_in_changes_between_members_as_percent_of_their_mean_size": 20.1}, "r²SCAN-D4 against ωB97M-V": {"on_each_member's_sign": {"agree": 8, "disagree": 0}, "on_each_pair's_order": {"agree": 24, "disagree": 2, "too_close_to_tell": 2}, "mean_difference": -0.0713, "mean_absolute_difference_as_percent_of_the_mean_size": 5.6, "mean_absolute_difference_in_changes_between_members_as_percent_of_their_mean_size": 25.5}, "B2GP-PLYP-D3(BJ) against ωB97M-V": {"on_each_member's_sign": {"agree": 8, "disagree": 0}, "on_each_pair's_order": {"agree": 26, "disagree": 0, "too_close_to_tell": 2}, "mean_difference": 0.0263, "mean_absolute_difference_as_percent_of_the_mean_size": 2.1, "mean_absolute_difference_in_changes_between_members_as_percent_of_their_mean_size": 12.5}, "CCSD(T) against ωB97M-V": {"on_each_member's_sign": {"agree": 8, "disagree": 0}, "on_each_pair's_order": {"agree": 27, "disagree": 0, "too_close_to_tell": 1}, "mean_difference": -0.015, "mean_absolute_difference_as_percent_of_the_mean_size": 1.5, "mean_absolute_difference_in_changes_between_members_as_percent_of_their_mean_size": 8.3}}}, {"quantity": "the threshold at 0 K of dissociative ionisation, in eV", "methods_and_checks": ["A threshold is the least energy that an electron has to bring for the parts at rest, with no barrier or resonance calculated, and a negative one means that the step gives out energy. Single points in PySCF, in a triple-zeta basis with diffuse functions (quadruple zeta for CCSD(T)), on ωB97X-D3(BJ) structures, with a shared spin–orbit shift and, unless the value is vertical, zero-point energy. A member may never have been made. Each ion has the lowest form that any start reached. Other isomers weren't searched for, and may lie lower. The check that follows covers only the members that are marked as within it. On 16 measured thresholds of dissociative ionisation (of halomethanes, three hydrides and three carbonyls), ωB97M-V is off by a mean of 0.25 eV (2.1%), which passes the limit of 3% that was set beforehand, as do its trends."], "members": [{"member": "e⁻ + BMe2(NCO) → BMe(NCO)⁺ + CH3 + 2 e⁻", "ωB97M-V": 10.53, "PBE0-D3(BJ)": 10.57, "r²SCAN-D4": 10.4, "B2GP-PLYP-D3(BJ)": 10.49, "CCSD(T)": 10.63}, {"member": "e⁻ + AlMe2(NCO) → AlMe(NCO)⁺ + CH3 + 2 e⁻", "ωB97M-V": 10.36, "PBE0-D3(BJ)": 10.33, "r²SCAN-D4": 10.25, "B2GP-PLYP-D3(BJ)": 10.29, "CCSD(T)": 10.42}, {"member": "e⁻ + GaMe2(NCO) → GaMe(NCO)⁺ + CH3 + 2 e⁻", "ωB97M-V": 10.12, "PBE0-D3(BJ)": 10.05, "r²SCAN-D4": 9.99, "B2GP-PLYP-D3(BJ)": 10.06, "CCSD(T)": 10.22}, {"member": "e⁻ + InMe2(NCO) → InMe(NCO)⁺ + CH3 + 2 e⁻", "ωB97M-V": 9.65, "PBE0-D3(BJ)": 9.53, "r²SCAN-D4": 9.44, "B2GP-PLYP-D3(BJ)": 9.56, "CCSD(T)": 9.69}, {"member": "e⁻ + SiMe2(NCO) → SiMe(NCO)⁺ + CH3 + 2 e⁻", "ωB97M-V": 10.6, "PBE0-D3(BJ)": 10.69, "r²SCAN-D4": 10.55, "B2GP-PLYP-D3(BJ)": 10.62, "CCSD(T)": 10.74}, {"member": "e⁻ + PMe2(NCO) → PMe(NCO)⁺ + CH3 + 2 e⁻", "ωB97M-V": 10.79, "PBE0-D3(BJ)": 10.88, "r²SCAN-D4": 10.71, "B2GP-PLYP-D3(BJ)": 10.8, "CCSD(T)": 10.89}, {"member": "e⁻ + AsMe2(NCO) → AsMe(NCO)⁺ + CH3 + 2 e⁻", "ωB97M-V": 10.62, "PBE0-D3(BJ)": 10.63, "r²SCAN-D4": 10.49, "B2GP-PLYP-D3(BJ)": 10.58, "CCSD(T)": 10.67}, {"member": "e⁻ + SbMe2(NCO) → SbMe(NCO)⁺ + CH3 + 2 e⁻", "ωB97M-V": 10.29, "PBE0-D3(BJ)": 10.24, "r²SCAN-D4": 10.1, "B2GP-PLYP-D3(BJ)": 10.2, "CCSD(T)": 10.28}], "agreement": {"margin": 0.05, "all methods": {"on_each_member's_sign": {"agree": 8, "disagree": 0}, "on_each_pair's_order": {"agree": 26, "disagree": 0, "too_close_to_tell": 2}}, "PBE0-D3(BJ) against ωB97M-V": {"on_each_member's_sign": {"agree": 8, "disagree": 0}, "on_each_pair's_order": {"agree": 27, "disagree": 0, "too_close_to_tell": 1}, "mean_difference": -0.005, "mean_absolute_difference_as_percent_of_the_mean_size": 0.6, "mean_absolute_difference_in_changes_between_members_as_percent_of_their_mean_size": 22.3}, "r²SCAN-D4 against ωB97M-V": {"on_each_member's_sign": {"agree": 8, "disagree": 0}, "on_each_pair's_order": {"agree": 27, "disagree": 0, "too_close_to_tell": 1}, "mean_difference": -0.129, "mean_absolute_difference_as_percent_of_the_mean_size": 1.2, "mean_absolute_difference_in_changes_between_members_as_percent_of_their_mean_size": 14.9}, "B2GP-PLYP-D3(BJ) against ωB97M-V": {"on_each_member's_sign": {"agree": 8, "disagree": 0}, "on_each_pair's_order": {"agree": 27, "disagree": 0, "too_close_to_tell": 1}, "mean_difference": -0.045, "mean_absolute_difference_as_percent_of_the_mean_size": 0.5, "mean_absolute_difference_in_changes_between_members_as_percent_of_their_mean_size": 11.9}, "CCSD(T) against ωB97M-V": {"on_each_member's_sign": {"agree": 8, "disagree": 0}, "on_each_pair's_order": {"agree": 26, "disagree": 0, "too_close_to_tell": 2}, "mean_difference": 0.0725, "mean_absolute_difference_as_percent_of_the_mean_size": 0.7, "mean_absolute_difference_in_changes_between_members_as_percent_of_their_mean_size": 13.3}}}, {"quantity": "the threshold at 0 K of dissociative attachment, with the electron on what remains, in eV", "methods_and_checks": ["A threshold is the least energy that an electron has to bring for the parts at rest, with no barrier or resonance calculated, and a negative one means that the step gives out energy. Single points in PySCF, in a triple-zeta basis with diffuse functions (quadruple zeta for CCSD(T)), on ωB97X-D3(BJ) structures, with a shared spin–orbit shift and, unless the value is vertical, zero-point energy. A member may never have been made. Each ion has the lowest form that any start reached. Other isomers weren't searched for, and may lie lower. Thresholds of attachment aren't checked against measurements."], "members": [{"member": "e⁻ + BMe2(NCO) → BMe(NCO)⁻ + CH3", "ωB97M-V": 3.83, "PBE0-D3(BJ)": 3.83, "r²SCAN-D4": 3.67, "B2GP-PLYP-D3(BJ)": 3.8, "CCSD(T)": 3.69}, {"member": "e⁻ + AlMe2(NCO) → AlMe(NCO)⁻ + CH3", "ωB97M-V": 2.06, "PBE0-D3(BJ)": 1.99, "r²SCAN-D4": 1.94, "B2GP-PLYP-D3(BJ)": 2.01, "CCSD(T)": 1.92}, {"member": "e⁻ + GaMe2(NCO) → GaMe(NCO)⁻ + CH3", "ωB97M-V": 1.25, "PBE0-D3(BJ)": 1.28, "r²SCAN-D4": 1.15, "B2GP-PLYP-D3(BJ)": 1.26, "CCSD(T)": 1.23}, {"member": "e⁻ + InMe2(NCO) → InMe(NCO)⁻ + CH3", "ωB97M-V": 0.48, "PBE0-D3(BJ)": 0.45, "r²SCAN-D4": 0.28, "B2GP-PLYP-D3(BJ)": 0.37, "CCSD(T)": 0.37}, {"member": "e⁻ + SiMe2(NCO) → SiMe(NCO)⁻ + CH3", "ωB97M-V": 1.55, "PBE0-D3(BJ)": 1.58, "r²SCAN-D4": 1.48, "B2GP-PLYP-D3(BJ)": 1.56, "CCSD(T)": 1.48}, {"member": "e⁻ + PMe2(NCO) → PMe(NCO)⁻ + CH3", "ωB97M-V": 1.86, "PBE0-D3(BJ)": 1.83, "r²SCAN-D4": 1.69, "B2GP-PLYP-D3(BJ)": 1.79, "CCSD(T)": 1.77}, {"member": "e⁻ + AsMe2(NCO) → AsMe(NCO)⁻ + CH3", "ωB97M-V": 1.37, "PBE0-D3(BJ)": 1.39, "r²SCAN-D4": 1.26, "B2GP-PLYP-D3(BJ)": 1.33, "CCSD(T)": 1.3}, {"member": "e⁻ + SbMe2(NCO) → SbMe(NCO)⁻ + CH3", "ωB97M-V": 1.01, "PBE0-D3(BJ)": 1.04, "r²SCAN-D4": 0.93, "B2GP-PLYP-D3(BJ)": 0.99, "CCSD(T)": 0.95}], "agreement": {"margin": 0.05, "all methods": {"on_each_member's_sign": {"agree": 8, "disagree": 0}, "on_each_pair's_order": {"agree": 28, "disagree": 0}}, "PBE0-D3(BJ) against ωB97M-V": {"on_each_member's_sign": {"agree": 8, "disagree": 0}, "on_each_pair's_order": {"agree": 28, "disagree": 0}, "mean_difference": -0.0025, "mean_absolute_difference_as_percent_of_the_mean_size": 1.8, "mean_absolute_difference_in_changes_between_members_as_percent_of_their_mean_size": 3.9}, "r²SCAN-D4 against ωB97M-V": {"on_each_member's_sign": {"agree": 8, "disagree": 0}, "on_each_pair's_order": {"agree": 28, "disagree": 0}, "mean_difference": -0.126, "mean_absolute_difference_as_percent_of_the_mean_size": 7.5, "mean_absolute_difference_in_changes_between_members_as_percent_of_their_mean_size": 5.0}, "B2GP-PLYP-D3(BJ) against ωB97M-V": {"on_each_member's_sign": {"agree": 8, "disagree": 0}, "on_each_pair's_order": {"agree": 28, "disagree": 0}, "mean_difference": -0.0375, "mean_absolute_difference_as_percent_of_the_mean_size": 2.5, "mean_absolute_difference_in_changes_between_members_as_percent_of_their_mean_size": 4.4}, "CCSD(T) against ωB97M-V": {"on_each_member's_sign": {"agree": 8, "disagree": 0}, "on_each_pair's_order": {"agree": 28, "disagree": 0}, "mean_difference": -0.0875, "mean_absolute_difference_as_percent_of_the_mean_size": 5.2, "mean_absolute_difference_in_changes_between_members_as_percent_of_their_mean_size": 4.5}}}]}